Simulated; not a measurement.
{"formula": "HfIr2Pt", "space_group": "P4/mmm", "property": "electric field gradients and quadrupole couplings", "method": {"name": "r²SCAN", "program": "dft", "known_error": "These runs use's own PAW data, which differ from the ground state's."}, "notes": ["The gradients are for atoms at rest. Vzz is the tensor's principal value of largest size. A coupling is the size of eQVzz/h, for the isotope's tabulated quadrupole moment Q (Stone, IAEA, INDC(NDS)-0833, 2021).", "Spin–orbit coupling is left out, which can move the gradients at and beside Hf, Ir and Pt. In our tests it moved some heavy elements' by next to nothing, and Bi's in Bi₂Se₃ by over half.", "We haven't compared a gradient at Pt with measurement, so the known error doesn't cover it."], "caution": "Some of these results are doubtful; see the notes after them.", "structure": {"cell": {"a": 3.984, "c": 3.906}, "sites": [["Hf", "1a", 0, 0, 0], ["Ir", "2e", 0, 0.5, 0.5], ["Pt", "1c", 0.5, 0.5, 0]], "relaxed_in": "r²SCAN", "starting_structure": "a calculated one from the Alexandria database"}, "values": {"sites": {"Hf": {"Vzz_1e21_V_per_m2": -3.22, "asymmetry": 0.0, "isotope": "177Hf", "quadrupole_coupling_size_MHz": 263, "highest_NQR_line_MHz": 56.3}, "Ir": {"Vzz_1e21_V_per_m2": 5.11, "asymmetry": 0.34, "Vzz_axis": "along c", "isotope": "191Ir", "quadrupole_coupling_size_MHz": 101, "highest_NQR_line_MHz": 51.4}, "Pt": {"Vzz_1e21_V_per_m2": -1.95, "asymmetry": 0.0}}}, "ground_state": {"method": "r²SCAN", "program": "dft", "energy_above_hull_meV_per_atom": 9, "magnetic_order": "none"}, "notes_on_the_results": {"notes": ["By Löwdin's projections in the DFT code, Ir's d orbitals hold 7.96 electrons, and dxy + dx²−y² − (dxz + dyz)/2 − dz² is −0.06, with z along the axis of Vzz. These counts move charge from anions to cations, so they compare only between sites with like neighbours, and to about 0.03 electron. A positive imbalance makes Vzz more positive, but uneven p orbitals, which aren't counted, often outweigh it.", "The gradient at Pt is what is left of large parts that cancel.", "The gradient at Ir is less sure than the known error says.", "At Hf and Pt, a coarser mesh of k-points may change the gradient by up to a quarter, or by 0.04 × 10²¹ V/m² where it is small."]}, "run_times": {"this_property": ["r²SCAN single point with electric field gradients (4 atoms, 15,680 k-points): 54 s on 4 vCPUs (Intel Xeon).", "r²SCAN single point with electric field gradients on a coarser k-mesh as a check (4 atoms, 6,300 k-points): 74 s on 4 vCPUs (Intel Xeon).", "r²SCAN single point (4 atoms, 3,380 k-points): 26 s on 4 vCPUs (AMD EPYC).", "Together these used 10 vCPU-minutes."]}}